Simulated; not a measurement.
{"formula": "MgIrNbO6", "space_group": "P4_2nm", "property": "orbital make-up of the electronic states", "method": {"name": "r²SCAN, with Löwdin's projections of the states", "program": "our DFT code", "known_error": "In our tests on 61 crystals, our DFT code and VASP agreed within 0.05 eV on a centre and 1 point on a share nine times in ten, but another choice of orbitals often changes a share by 10 to 60% of itself, and typically moves a centre by 0.1 eV, or by 0.3 for an early metal's d and 0.7 for a metal's p."}, "notes": ["Our DFT code projects the states on free atoms' orbitals, made orthogonal by Löwdin's method, and our own script averages over energy, so counts and shares are approximate.", "A shell's centre is the mean energy of the middle 80% of its filled states, over all its element's atoms, and its marks are the means around their 10% and 90% points. Its count includes its share of the bonds, so a formally empty shell has one too.", "What a shell has below the lowest energy that is counted, as in the 2s bands of N, O and F, is left out, so its count can be short.", "Energies are from the valence-band top, and states are counted down to −12 eV. A shell may have gaps between its marks, so its centre is a mean and needn't be a level. Weight in a distant band can pull a mark far out, and the centre too.", "The shares of the highest filled and the lowest empty state are means over any states that are degenerate with them. Those within 0.3 eV can differ, since a flatter band nearby can outweigh that state.", "The rest of the states lies in shells that aren't named, such as most elements' outer s, or in no orbital, as between the atoms. Most metals' empty p shells aren't projected on, so their neighbours' counts and shares take in part of that weight.", "These states are calculated without spin–orbit coupling, which would split Ir 5d.", "The remaining notes are on the crystal's structure and ground state.", "The magnetic orders were compared without spin–orbit coupling, which is strong on Ir, and can change which is lowest.", "r²SCAN can choose the wrong magnetic order, or give one to a crystal that really has none."], "caution": "The crystal's structure or ground state is in some doubt; see the notes after the results.", "values": {"filled_shells": {"Ir 5d": {"electrons_per_atom": 6.3, "centre_eV": -4.24, "lower_mark_eV": -7.1, "upper_mark_eV": -0.4}, "Nb 4d": {"electrons_per_atom": 2.5, "centre_eV": -4.84, "lower_mark_eV": -7.1, "upper_mark_eV": -2.1}, "O 2p": {"electrons_per_atom": 4.9, "centre_eV": -3.73, "lower_mark_eV": -6.6, "upper_mark_eV": -1.4}}, "shares_within_0.3_eV_of_the_valence_band_top_percent": {"Ir 5d": 52, "O 2p": 43, "Nb 4d": 2, "the rest": 3}, "shares_within_0.3_eV_of_the_conduction_band_bottom_percent": {"Ir 5d": 52, "O 2p": 38, "Nb 4d": 7, "the rest": 2}, "shares_of_the_highest_filled_state_percent": {"Ir 5d": 50, "O 2p": 46, "Nb 4d": 1, "the rest": 3}, "shares_of_the_lowest_empty_state_percent": {"Ir 5d": 54, "O 2p": 35, "Nb 4d": 10, "the rest": 2}}, "structure": {"cell": {"a": 4.646, "c": 9.26}, "sites": [["Mg", "2a", 0, 0, 0], ["Ir", "2a", 0, 0, 0.3314], ["Nb", "2a", 0, 0, 0.6641], ["O", "4c", 0.1899, 0.1899, 0.4991], ["O", "4c", 0.1993, 0.1993, 0.1736], ["O", "4c", 0.2085, 0.2085, 0.8244]], "relaxed_in": "r²SCAN", "starting_structure": "a calculated one from the Alexandria database"}, "ground_state": {"method": "r²SCAN", "program": "our DFT code", "energy_above_hull_meV_per_atom": 86, "magnetic_order": "antiferromagnetic"}, "notes_on_the_results": {"notes": ["The remaining notes are on the crystal's structure and ground state.", "The ground state's band edges weren't searched for again with spin–orbit coupling, so its gap with that may be too wide.", "Without a U, the gap in r²SCAN of a compound with moments on an open d shell can be several times too narrow.", "By the formula's charges, its Ir has four 5d electrons, and in an octahedron spin–orbit coupling usually leaves such an ion with no moment (J = 0). So the real crystal may well have no moments on Ir, and no order of them. In our tests K₂OsBr₆ and Ba₂YIrO₆ kept their moments even with the coupling, though both are really non-magnetic (Warzanowski et al., doi:10.1103/PhysRevB.108.125120, 2023; and Hammerath et al., arXiv:1707.06027, 2017)."]}, "run_times": {"this_property": ["Our DFT code, r²SCAN single point with density of states (36 atoms, 5×5×5 k-mesh, 9×9×9 k-mesh for the density of states, spin-polarised): 1.9 min on 16 vCPUs (AMD EPYC)."]}}